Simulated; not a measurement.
{"material": "amorphous Si₆₀Al₄₀ oxynitride with 16% N", "family": "silicate glasses and oxynitrides", "design": {"base": "Al", "second": "Si", "second_percent": 60, "third": null, "third_percent": 0, "fourth": null, "fourth_percent": 0, "nitrogen": 16}, "nominal_atomic_percent": {"Al": 15.0, "N": 10.0, "O": 52.5, "Si": 22.5}, "method": "The learned potential PET-MAD-S 1.6 cooled 6 melts of about 100 atoms (starting temperature 3700 to 4400 K) at 81 to 97 K/ps, with its pressure corrected to DFT's, to 45% of their starting temperature, and then to 300 K in a few ps. r²SCAN+rVV10 then relaxed each glass's atoms and volume at 0 K. Springs kept the hot anions from pairing. So fast a quench leaves more disorder than a real glass has, and the composition may really crystallise or unmix. VASP then calculated the cells in r²SCAN+rVV10 at one k-point, without spin. A cell counts as relaxed if no force is over 0.15 eV/Å. A learned potential proposes how the ions follow a strain or a field, and directions in which it slides are pinned. That can leave one cell's modulus a fifth too high. The moduli are Voigt's averages, an upper bound. Neighbours are counted within 1.32 times the cation's usual distance to its three nearest anions, and their means are over the cations. The mean bond length averages each kind of bond's median. The formation energy is from the elements' crystals and molecules, whose runs had their own cutoff and k-meshes, with no correction. The electrons' responses are plain r²SCAN's. The spectrum is of independent electrons on a finer mesh, with the empty bands raised by HSE06's shift. Tauc's line is fitted where α is 30,000 to 200,000 per cm, and no gap is given where it ends well below the cells' lowest transitions. The index is at 633 nm, from ε∞ in a finite field, with that spectrum's dispersion.", "check_against_measurements": {"summary": "Against measurements on dense films and bulk glasses of oxides and oxynitrides, this method's mean error, and its root-mean-square error in a change, were: density 1% low and 5% (45 cases); Young's modulus 18% low and 21% (29 cases); index 1% high and 3% (34 cases); dielectric constant κ 3% low and 37% (76 cases); Tauc gap 13% low and 23% (31 cases, and 1 with no value). Over amorphous materials of all sorts, they were 1% high and 2% for 50 bond lengths, and 1% high and 13% for 53 coordination numbers. No formation energy or thermal conductivity was compared.", "properties": {"density": {"bar": "met", "least_change_taken_as_resolved": "12%"}, "Young's modulus": {"bar": "missed, with an error in a change of 21% (23% among films), against a bar of 11% and 64% for predicting no change", "least_change_taken_as_resolved": "26%"}, "refractive index": {"bar": "missed, with an error in a change of 4.1% among films, against a bar of 3.5% and 19% for predicting no change", "least_change_taken_as_resolved": "7%"}, "dielectric constant κ": {"bar": "missed, with an error in a change of 37% (45% among films), against a bar of 15% and 90% for predicting no change", "least_change_taken_as_resolved": "57%"}, "Tauc gap": {"bar": "missed, with an error in a change of 23%, against a bar of 9% and 39% for predicting no change", "least_change_taken_as_resolved": "26%"}, "mean bond length": {"bar": "missed, with an error in a change of 2.7% among films, against a bar of 2% and 22% for predicting no change", "least_change_taken_as_resolved": "4%"}, "mean coordination number": {"bar": "missed, with an error in a change of 13% (15% among films), against a bar of 10% and 69% for predicting no change", "least_change_taken_as_resolved": "17%"}}}, "density_g_per_cm3": {"mean": 2.681, "standard_error": 0.068, "cells": 6}, "youngs_modulus_gpa": {"mean": 118.938, "standard_error": 6.506, "cells": 6}, "refractive_index": {"mean": 1.626, "standard_error": 0.007, "cells": 4}, "static_dielectric_constant": {"mean": 5.907, "standard_error": 0.119, "cells": 4}, "tauc_gap_ev": {"mean": 5.932, "standard_error": 0.188, "cells": 4}, "mean_coordination": {"mean": 4.142, "standard_error": 0.024, "cells": 6}, "mean_bond_length_angstrom": {"mean": 1.719, "standard_error": 0.005, "cells": 6}, "formation_energy_ev_per_atom": {"mean": -2.675, "standard_error": 0.011, "cells": 6}, "reuss_lower_bound_on_youngs_modulus_gpa": 113.098, "neighbours": {"Al": {"N": {"number": 0.767, "median_distance_angstrom": 1.88}, "O": {"number": 3.567, "median_distance_angstrom": 1.805}}, "N": {"Al": {"number": 1.15, "median_distance_angstrom": 1.88}, "Si": {"number": 2.033, "median_distance_angstrom": 1.714}}, "O": {"Al": {"number": 1.019, "median_distance_angstrom": 1.805}, "Si": {"number": 1.333, "median_distance_angstrom": 1.628}}, "Si": {"N": {"number": 0.904, "median_distance_angstrom": 1.714}, "O": {"number": 3.111, "median_distance_angstrom": 1.628}}}, "spectrum": {"note": "Near and below the gap it includes the defect states that so fast a quench leaves.", "photon_energy_ev": [4.9, 5.4, 5.9, 6.4, 6.9, 7.4, 7.9, 8.4, 8.9], "epsilon_2": [0.007, 0.015, 0.024, 0.079, 0.198, 0.365, 0.587, 0.878, 1.187]}, "notes_on_the_results": {"remarks": ["HSE06's highest filled and lowest empty levels at Γ, which may be a defect's, lie 5.07, 4.58, 4.86, 5.62 eV apart in the cells. It puts the six levels on each side of the gap 1.03 eV further apart, on average, than r²SCAN does.", "Tauc's line is fitted to the cells' mean r²SCAN spectrum of independent electrons, raised by that much, where α is 30,000 to 200,000 cm⁻¹. α first reaches 10,000 cm⁻¹ at 6.20 eV and 100,000 cm⁻¹ at 7.75 eV.", "The cells' own indices are 1.614, 1.620, 1.646, 1.625, and those cells' mean density is 2.660 g/cm³."]}, "run_times": ["melt and quench on the learned potential PET-MAD-S 1.6 (with VASP's single points, to correct its pressure), 6 runs (96 to 104 atoms): 4,026 to 6,298 s each on 4 vCPUs (AMD EPYC, Intel Xeon).", "r²SCAN+rVV10 relaxation in VASP, 6 runs (96 to 104 atoms): 222 to 631 s each on 16 vCPUs (AMD EPYC, Intel Xeon).", "r²SCAN response to a field in VASP, 4 runs (96 to 104 atoms): 626 to 1,413 s each on 16 vCPUs (AMD EPYC, Intel Xeon).", "r²SCAN+rVV10 force constants in VASP, 4 runs (96 to 104 atoms): 410 to 995 s each on 16 vCPUs (AMD EPYC).", "r²SCAN+rVV10 elastic constants in VASP, 6 runs (96 to 104 atoms): 645 to 1,314 s each on 16 vCPUs (AMD EPYC).", "HSE06 levels in VASP, 4 runs (96 to 104 atoms): 70 to 163 s each on 16 vCPUs (AMD EPYC, Intel Xeon).", "r²SCAN optical spectrum in VASP, 4 runs (96 to 104 atoms): 363 to 518 s each on 16 vCPUs (AMD EPYC)."]}